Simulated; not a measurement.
{"formula": "In7GaO12", "space_group": "C2/c", "property": "barrier to an ion's migration", "of": {"ion": "In", "charge": 3, "mechanism": "vacancy", "path": "the easiest"}, "method": {"name": "HSE06 in a supercell, on paths from nudged elastic bands in the learned potential PET-MAD", "program": "The DFT code, with UPET 0.3.1 and ASE 3.30 for the paths", "known_error": "In our tests on 21 barriers of charged defects in insulators, nearly all of them vacancies, HSE06 missed the measured one by 0.16 eV on average and was too low in 17, where r²SCAN missed by 0.13 eV; none of those had a charge of over 2, for which supercells err more."}, "notes": ["The barrier is the least energy, above the lowest form of one isolated vacancy, at which the hops that were found join into an endless path. The energy to make the vacancy, its binding to other defects, and zero-point motion are left out.", "The potential's own figures come from structures that the learned potential PET-MAD relaxed and DFT didn't. The potential was trained on r²SCAN, and has no notion of charge.", "HSE06 samples the supercell's whole zone with one special k-point.", "Within one search, any second potential only recalculates the energies, with no atom moved, and its figures aren't given here.", "An element's sites are numbered in the order in which the structure lists them.", "The search follows a limited number of forms and hops, and can miss a lower path.", "Fixed settings of the search for hops, unless a run says otherwise: BFGS relaxes the defect's forms to 0.015 eV/Å or for 150 steps, whichever comes first. Each hop is first relaxed halfway along, in up to 5 of the roomiest ways past the atoms in between. Only hops that may bear on a barrier, and a few more, get a band, by one of those ways. Another way gets one only if its middle lies below that band's top, so a lower way can be missed. A band starts with 5 to 9 images between its ends, and has springs of 1 eV/Å² and the improved tangent. FIRE moves it to 0.3 eV/Å or for 25 steps, and then, with its top image climbing and looser limits for the others, to 0.04 eV/Å or for 80 steps. A band that passes a resting place is split there. A top image that hasn't settled is then moved on its own, by BFGS. A hop is given up if its ends relax to other places, if over 0.12 eV/Å is left on its top image, or if an atom jumps over 2.2 Å between images. In a larger cell BFGS relaxes each form and saddle to 0.01 eV/Å or for 110 steps, with a saddle kept from moving along its band. Any band still running 120 minutes into the search is stopped, and so is any relaxation at 180 minutes.", "Fixed settings of DFT's correction of a hop: it takes up to 10 quasi-Newton steps, which start from the potential's force constants and move no atom over 0.2 Å. They end once the next is predicted to change the energy by under 0.02 eV, or 0.06 after the last that is allowed, and that change is added. A saddle whose first forces reach 0.15 eV/Å (rms) is also tested by a step off it, if any step is left. HSE06 takes its own such steps after the semilocal functional's, from that one's geometry and force constants wherever it has settled the cell.", "The remaining notes are on the crystal's structure and ground state.", "The gap of an oxide of Zn, Cd, In or tetravalent Sn in r²SCAN is often half the real one."], "caution": "Some of these results are doubtful; see the notes after them.", "structure": {"cell": {"a": 14.171, "b": 10.045, "c": 10.043, "beta": 134.84}, "sites": [["In", "4a", 0, 0, 0], ["In", "4e", 0, 0.2204, 0.25], ["In", "4e", 0, 0.7093, 0.25], ["In", "8f", 0.2148, 0.2512, 0.7178], ["In", "8f", 0.2446, 0.4973, 0.5299], ["Ga", "4b", 0, 0.5, 0], ["O", "8f", 0.0841, 0.3729, 0.4545], ["O", "8f", 0.098, 0.1341, 0.7419], ["O", "8f", 0.1269, 0.3665, 0.0392], ["O", "8f", 0.1336, 0.4155, 0.7617], ["O", "8f", 0.1346, 0.1396, 0.2293], ["O", "8f", 0.1398, 0.0983, 0.5065]], "relaxed_in": "r²SCAN", "starting_structure": "an ordered model of a disordered alloy, made by putting other elements into a structure from the Materials Project or the Crystallography Open Database and relaxing it with the learned potential PET-OMat"}, "values": {"barrier_by_its_own_sites_alone_eV": 2.14, "path_crosses_the_crystal": "along c", "hops_calculated_in_DFT": [{"between": "In3 and In5", "length_Å": 3.27, "saddle_above_the_lowest_form_eV": 2.07}, {"between": "In1 and In3", "length_Å": 3.85, "direction": "in the bc plane", "saddle_above_the_lowest_form_eV": 2.14}, {"between": "In5 and In2", "length_Å": 3.73, "saddle_above_the_lowest_form_eV": 2.17}, {"between": "In1 and In5", "length_Å": 3.84, "saddle_above_the_lowest_form_eV": 2.21}, {"between": "In1 and In4", "length_Å": 3.8, "saddle_above_the_lowest_form_eV": 2.24}, {"between": "In3 and In4", "length_Å": 3.3, "saddle_above_the_lowest_form_eV": 2.31}, {"between": "In4 and In5", "length_Å": 3.31, "saddle_above_the_lowest_form_eV": 2.34}, {"between": "In4 and In5", "length_Å": 3.84, "saddle_above_the_lowest_form_eV": 2.46}, {"between": "In1 and In4", "length_Å": 3.32, "saddle_above_the_lowest_form_eV": 2.47}, {"between": "In3 and In4", "length_Å": 3.82, "saddle_above_the_lowest_form_eV": 2.51}, {"between": "In4 and In2", "length_Å": 3.83, "saddle_above_the_lowest_form_eV": 2.52}, {"between": "In4 and In5", "length_Å": 3.35, "saddle_above_the_lowest_form_eV": 2.53}, {"between": "In4 and In5", "length_Å": 3.81, "saddle_above_the_lowest_form_eV": 2.6}, {"between": "In4 and In2", "length_Å": 3.36, "saddle_above_the_lowest_form_eV": 2.63}, {"between": "In1 and In5", "length_Å": 3.36, "saddle_above_the_lowest_form_eV": 2.63}, {"between": "In3 and In5", "length_Å": 3.92, "saddle_above_the_lowest_form_eV": 2.85}], "energy_above_the_lowest_form_eV": {"In1": 0.0, "In3": 0.49, "In4": 0.55, "In5": 0.56, "In2": 0.62}, "neighbours_of_the_moving_ion": {"at_the_limiting_saddle": "3 O at 1.95 to 2.08 Å", "nearest_other_atom_there": "O at 2.50 Å", "nearest_O_there_had_they_not_moved": "1.61 to 2.18 Å", "nearest_O_when_it_is_on_its_lattice_site": "6 at 2.14 to 2.21 Å"}, "by_the_learned_potential_alone": {"barrier_by_its_own_sites_alone_without_size_correction_eV": null, "energies_along_the_limiting_hop_without_size_correction_eV": [0.0, 0.59, 1.63, 1.96, 1.75, 1.71, 1.47, 0.59, 0.04], "limiting_hop_bows_by_Å": 0.6}}, "ground_state": {"method": "r²SCAN", "program": "dft", "energy_above_hull_meV_per_atom": 19, "magnetic_order": "none"}, "notes_on_the_results": {"notes": ["Only hops between In's own sites were tried, and the limiting one is 3.85 Å long, while Ga has like sites 3.26 Å from them. A path by way of those is probably lower, so this needn't be In's real barrier. In three zinc-blende alloys, an ion's barrier by such long hops was 1.7 to 2.3 times that by short ones, at a composition where it had most of the sites.", "The supercell has 80 atoms and repeats every 10.0 Å, with the crystal's lattice held. The vacancy is made by removing In³⁺, against a uniform background charge, so no polaron goes with it. A real vacancy may take a lower charge than that. The lattice is r²SCAN's, and HSE06's own could give another barrier. The potential has no notion of charge, so its own energies may be those of another charge.", "As the potential relaxes it in this supercell, without DFT, the vacancy is lowest at In1. It is 0.04 eV higher at In3, 0.11 eV higher at In4, 0.12 eV higher at In5 and 0.20 eV higher at In2.", "The barrier isn't corrected for the strain between the defect and its periodic copies, which is often worth 0.1 eV. The potential's correction, from a cell of 320 atoms (17.4 Å), wasn't applied, since the potential misses HSE06's energy for a form or saddle here by over 0.2 eV. By a sum over point charges, the charge's interaction with its copies makes the barrier too high by about 1.5 eV divided by the static permittivity, which wasn't calculated.", "For comparison, r²SCAN by the DFT code puts the limiting saddle 2.09 eV above the same form of the vacancy, in the same supercell, where HSE06 has 2.14.", "On the vacancy as r²SCAN had relaxed it, HSE06 found forces of 0.08 eV/Å (rms), and took 1 step, which moved atoms by up to 0.05 Å. On the saddle as r²SCAN had relaxed it, HSE06 found forces of 0.09 eV/Å (rms), and took 1 step, which moved atoms by up to 0.07 Å.", "Of 18 candidate hops, the potential has a finished band for each. With no correction for the cell's size, it has the limiting hop's top at 1.96 eV. The lowest hops that this calculation left to the potential are one from In1 to In2, of 3.35 Å in the bc plane, with its top at 2.42 eV; one from In5 to In2, of 3.39 Å, at 2.60 eV.", "HSE06's barrier was sought only for the easiest path. In the semilocal functional, the easiest path takes 2.09 eV, and joining hops into one network in all three directions takes 2.19 eV, by a calculation that rests partly on structures which only the potential relaxed. The 2.19 eV is by In's own sites alone, and a path by way of Ga's is probably lower.", "The potential's own barrier has no value, since the vacancy's forms shift against each other by 0.26 eV between supercells of 80 and 320 atoms. Taken as they stand, its energies give 1.96 eV in this supercell."]}, "run_times": {"this_property": ["HSE06 single point, 43 runs: from 42 s to 1.9 min (both of those: 79 atoms, 1 k-point, charged cell) on 16 vCPUs, summing to 40 min.", "r²SCAN single point, 88 runs: from 13 s (40 atoms, 4 k-points) to 30 s (79 atoms, 1 k-point, charged cell) on 4 vCPUs (AMD EPYC), summing to 35 min.", "The learned potential PET-MAD, relaxations and nudged elastic bands for a vacancy's hops, then single points of the smaller cell in PET-OMat (79 atoms, at least 18 paths, minima and saddles relaxed again with 319 atoms): 23 min on 16 vCPUs (AMD EPYC).", "The learned potential PET-MAD, finite-difference Hessian to precondition DFT's steps, 21 runs (79 atoms): 55 s to 1.9 min each on 4 vCPUs, summing to 27 min.", "Together these used 21 vCPU-hours."]}}